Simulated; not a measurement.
{"property": "adsorption energy", "adsorbate": "pyridine", "adsorbate_name": "pyridine", "adsorbate_formula": "C5H5N", "surface": "bare Pt(111)", "series": ["Adsorption of pyridine on the close-packed faces of bare metals, changing the metal"], "definition": "The energy of the slab with one adsorbate, less those of the relaxed clean slab and the free adsorbate, so that a negative one means binding. It has no zero-point, thermal or spin–orbit term.", "method": "Plane-wave PAW DFT, with a dipole correction and Gaussian smearing of 0.2 eV, extrapolated to none. r²SCAN+rVV10 relaxed the slabs at a cutoff of 570 eV with a Γ-centred 3×3 mesh. rev-vdW-DF2 and vdW-DF2 each relaxed the lowest structure and its references again, with no search of its own (so a looser form may be lower in it) and with the slab scaled to its own lattice, at 510 eV (570 for vdW-DF2). The free adsorbate is in a box, at Γ with 0.01 eV of smearing, relaxed from a conformer that the learned potential OrbMol chose. The DFT code's cutoffs are the middle of a smooth edge, and its single points have its search for lower electronic states. The slab's runs have no spin.", "slab": "The slab was cut from the bulk crystal, with 4 atomic layers. The lowest 2 are held at the bulk's places. Its cell has 64 Pt, and one adsorbate on one side, which is 0.94 per nm².", "search": "The learned potential PET-MAD with D3 and another learned potential proposed poses from 240 starts and 64 further moves. DFT took a few steps in 10 trials, and went on to relax 3. The search was for the whole molecule, and didn't look for its reactions, whose products may lie much lower. Starts were put in contact, so a barrier may lie between the gas and a structure here.", "known_errors": "Against 16 measured energies of NH₃ and small organic molecules on Cu, Ag, Au and Pt, r²SCAN+rVV10 failed our check. It missed them by 0.22 eV on average (31% of their mean), always binding too strongly, and changes between like cases by 0.22 eV (42%). The other methods' errors in the energies were 11% in rev-vdW-DF2, 34% in vdW-DF2 and 55% in RPBE (4 cases). Against the RPA on its own structures, on Cu, Ru, Mo and TiN, r²SCAN+rVV10 bound molecules more strongly by 0.42 eV on average (44%, in 38 cases), and atoms and radicals by 0.45 eV (12%, in 17). rev-vdW-DF2 did so by 21% and 13%. In 70 random cases, two searches that were at least as thorough as this one differed by over 0.05 eV in five (by up to 1.2 eV, or about 50%), and in a sixth only one of them found a minimum with the molecule whole. So a lower structure is missed in a few per cent or more. In 25 cases, 1.3 to 2 times the area moved the energy by 0.02 eV on average (1%), and 0.19 at most. On ten metallic faces two more held layers moved CO's and O's energies by 0.06 eV on average (2%), and by 0.13 at most.", "notes": ["The energies here count from the unsheared slab, with the crystal's own stacking."], "adsorption_energy_eV": {"r²SCAN+rVV10": -2.09, "rev-vdW-DF2": -1.71, "vdW-DF2": -1.04}, "agreement": "The 3 functionals agree on the sign. They span 1.05 eV, or 50% of r²SCAN+rVV10's value.", "log10_of_the_desorption_rate_per_s": {"about": "Only an estimate, which takes the binding energy for the barrier. Its prefactor of 1e16 per second is assumed, and could be off by two or three powers of ten. Each 0.1 eV of error in the energy is about another, and r²SCAN+rVV10 mostly binds too strongly, so the true rate is probably higher, and may lie outside the range. A reaction may come first.", "150 °C": {"r²SCAN+rVV10": -9, "range_over_the_functionals": [-9, 4]}, "300 °C": {"r²SCAN+rVV10": -2, "range_over_the_functionals": [-2, 7]}}, "in_r²SCAN+rVV10": {"geometry": {"about": "A bond here is a distance within 0.4 Å of the sum of two covalent radii, or 0.3 Å with H.", "binding": "5 of its C are each bonded to 1 Pt of the surface; its N is bonded to 1 Pt of the surface.", "bonds_to_the_surface": {"adsorbate C (which had bonds to 2 C and 1 H) to surface Pt": {"ang": [2.15, 2.19, 2.19], "bond_index_ICOBI": [0.52, 0.36, 0.36]}, "adsorbate N (which had bonds to 2 C) to surface Pt": {"ang": [2.13], "bond_index_ICOBI": [0.41]}, "adsorbate C (which had bonds to 1 C, 1 H and 1 N) to surface Pt": {"ang": [2.2, 2.2], "bond_index_ICOBI": [0.33, 0.33]}}, "height_of_its_lowest_N_over_the_outermost_Pt_ang": 2.05, "its_most_changed_bonds_free_and_adsorbed_ang": {"C–C": [[1.388, 1.469], [1.388, 1.468], [1.389, 1.429], [1.389, 1.429]], "C–N": [[1.334, 1.388], [1.334, 1.388]]}, "largest_move_in_the_slab_but_for_H_ang": {"Pt": 0.18}, "shortest_distance_to_its_periodic_images_ang": 6.83}, "parts_of_the_energy_eV": {"straining_the_slab": 0.45, "straining_the_adsorbate": 1.27, "joining_the_two_in_those_shapes": -3.81}, "rVV10's_term_within_the_whole_eV": -0.71, "bader_charges_e": {"net_on_the_adsorbate's_atoms": -0.02, "at_its_closest_bonds_before_and_after": {"adsorbate N (which had bonds to 2 C)": [-1.24, -1.05], "adsorbate C (which had bonds to 2 C and 1 H)": [-0.01, -0.01], "adsorbate C (which had bonds to 1 C, 1 H and 1 N)": [0.58, 0.39], "surface Pt": [-0.05, 0.04]}}, "dipole_of_the_free_adsorbate_debye": 2.27, "work_function_clean_and_covered_eV": [5.82, 4.7], "d_band_centre_of_the_clean_site_from_the_fermi_level_eV": {"Pt": -2.36}, "other_relaxed_structures": [{"binding": "4 of its C are each bonded to 1 Pt of the surface.", "closest_bonds": ["adsorbate C (which had bonds to 1 C, 1 H and 1 N) to surface Pt, 2.13 Å", "adsorbate C (which had bonds to 2 C and 1 H) to surface Pt, 2.13 Å"], "energy_from_the_same_zero_eV": -1.59}], "structure": {"about": "In Å, from the slab's nearest atom, with z along the outward normal.", "cell_ang": [[11.102, 0.0, 0.0], [-5.551, 9.615, 0.0], [0.0, 0.0, 28.0]], "adsorbate": ["C 3.40 -1.96 1.96", "C 3.31 -0.50 1.99", "C 2.05 0.17 1.95", "N 0.82 -0.47 1.91", "C 0.88 -1.86 1.95", "C 2.09 -2.62 1.99", "H 4.17 -2.40 2.59", "H 4.17 0.06 2.35", "H 1.99 1.22 2.22", "H -0.06 -2.34 2.22", "H 2.04 -3.64 2.35"], "nearest_atoms_of_the_slab": ["Pt 0.00 0.00 0.00", "Pt 4.18 -2.41 0.00", "Pt 2.91 0.09 -0.08", "Pt 1.37 -2.56 -0.08", "Pt 1.42 2.45 -0.19", "Pt -1.41 -2.45 -0.19", "Pt 2.83 -4.91 -0.18", "Pt 5.67 0.00 -0.18", "Pt 4.24 2.43 -0.17", "Pt 0.01 -4.89 -0.17"]}}, "as_the_other_functionals_relaxed_it": {"rev-vdW-DF2": {"lattice_longer_by_percent": 0.7, "bond_from_its_C_to_Pt_ang": 2.17}, "vdW-DF2": {"lattice_longer_by_percent": 4.9, "binding": "Its N is bonded to 1 Pt of the surface.", "bond_from_its_N_to_Pt_ang": 2.17}}, "orbital_levels_from_the_vacuum_eV": {"about": "An empty level within 1.2 eV of the vacuum is left out.", "r²SCAN+rVV10": {"free_adsorbate": {"highest_filled": -6.22, "lowest_empty": -1.66}}}, "runs_below": "They are those on the slab with its adsorbate, and any that ran out of memory. The references' had like inputs, and are left out with their warnings. The first steps were stopped after six on purpose, which the DFT code can call a failure.", "run_times": ["relaxations with a learned potential, and not DFT (75 atoms): 20 s on one shared H100.", "search for poses with the learned potential PET-MAD-S 1.6.0 and D3 (75 atoms): 962 s on 16 vCPUs (AMD EPYC).", "r²SCAN+rVV10 first steps from several poses in the DFT code, 3 runs (75 atoms): 935 to 2,045 s each on 8 vCPUs (AMD EPYC).", "r²SCAN+rVV10 relaxation (75 atoms): 313 s on 8 vCPUs (AMD EPYC).", "r²SCAN+rVV10 single point, 3 runs (75 atoms): 436 to 952 s each on 8 vCPUs (AMD EPYC).", "rev-vdW-DF2 relaxation (75 atoms): 247 s on 8 vCPUs (AMD EPYC).", "rev-vdW-DF2 single point (75 atoms): 134 s on 8 vCPUs (AMD EPYC).", "vdW-DF2 relaxation (75 atoms): 1,456 s on 8 vCPUs (AMD EPYC).", "vdW-DF2 single point (75 atoms): 94 s on 16 vCPUs (AMD EPYC)."]}